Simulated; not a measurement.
{"formula": "Cs3Rb2NpF9", "space_group": "P-3m1", "property": "band gap", "method": {"name": "HSE06, without phonons or spin–orbit coupling", "program": "dft", "known_error": "We have no test on such magnets, and in our tests on four magnetic dioxides of actinides HSE06 missed the measured gap by 0.3 eV on average."}, "notes": ["Whether the gap is direct is judged in the zone of the magnetic cell, which is twice as large as the crystal's primitive cell and folds its bands.", "Spin–orbit coupling, which is left out, splits a partly filled f shell, and may change this gap markedly.", "The remaining notes are on the crystal's structure and ground state.", "A partly filled 5f shell has several states in r²SCAN, and a calculation can end in one that is up to 0.1 eV per atom above the lowest, with another gap and another ranking of the magnetic orders.", "The ground state's moments on neptunium are the spins alone, without the orbital moments that spin–orbit coupling brings. The real moments on neptunium, and their order, may be quite different, or they may vanish.", "r²SCAN puts the filled 5f levels of neptunium too high and the empty ones too low, so the real gap may be much wider than r²SCAN's, as it was by 1.5 to 2 eV in our tests of three dioxides.", "r²SCAN can choose the wrong magnetic order, or give one to a crystal that really has none."], "caution": "Some of these results are doubtful; see the notes after them.", "values": {"band_gap_eV": 4.2, "gap_type": "direct", "least_direct_gap_eV": 4.2, "band_gap_with_spin_orbit_eV": null}, "structure": {"cell": {"a": 7.085, "c": 8.769}, "sites": [["Cs", "1a", 0, 0, 0], ["Cs", "2d", "1/3", "2/3", 0.2295], ["Rb", "2d", "1/3", "2/3", 0.8044], ["Np", "1b", 0, 0, 0.5], ["F", "3e", 0.5, 0, 0], ["F", "6i", 0.1403, 0.8597, 0.6497]], "relaxed_in": "r²SCAN", "starting_structure": "a calculated one from the Alexandria database"}, "ground_state": {"method": "r²SCAN", "program": "dft", "energy_above_hull_meV_per_atom": null, "band_gap_eV": 2.03, "band_gap_with_spin_orbit_eV": 1.92, "magnetic_order": "antiferromagnetic", "kind_of_order_is_decided_in_this_method": false}, "notes_on_the_results": {"notes": ["HSE06's state is the lower of two that were found with the d or f orbitals filled differently, by 5 meV per atom.", "HSE06 with spin–orbit coupling isn't set up here for magnets. The change that the coupling makes in r²SCAN would leave a gap of 4.09 eV, but what it does to this partly filled shell there needn't hold in HSE06.", "The remaining notes are on the crystal's structure and ground state.", "The magnetic order is undecided, since the states that were compared may fill their orbitals differently.", "A run with spin–orbit coupling can settle in several states, so it was started both afresh and from the saved density of a run without the coupling. The start from the density gives the values with the coupling, since it ended 191 meV per Np atom below the fresh start, which had a gap of 1.71 eV. These starts can't rule out a still lower state. Each run that read the density was on the DFT code, and its time includes a repeat of the run that saved it."]}, "run_times": {"this_property": ["HSE06 single point with band energies, 2 runs (30 atoms, 12 k-points, bands at 8 k-points, spin-polarised): 14 to 19 min each on 32 vCPUs (Intel Xeon).", "PBEsol+U single point, 2 runs (30 atoms, 4 k-points, spin-polarised): 19 to 25 s each on 4 vCPUs (Intel Xeon).", "PBEsol+U search for the lowest filling of the orbitals (30 atoms, 4 k-points, spin-polarised, light settings): 4.5 min on 4 vCPUs (Intel Xeon).", "Together these used 18 vCPU-hours."]}}